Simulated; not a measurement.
{"step": "CHCHC* → C2H2* + C*", "face": "β-Mo₂N(001)", "about": "Part of a network of reactions for the thermal atomic layer deposition of Mo2N on itself. The slab was cut from the crystal at rev-vdW-DF2's lattice (a = 4.244, c = 7.987 Å), and is 10.3 Å thick, with its lowest 67% of atoms held and Mo and N outermost. In rev-vdW-DF2 it had the lowest surface energy of 12 endings with the film's own formula, of 8 low-index faces that aren't polar, each in its smallest cell. In rev-vdW-DF2's tests of this slab with Cl, CO and an adatom, a finer k-mesh than the energies' moved an energy of adsorption by up to 0.03 eV (1.3%), a wider cell (where the site was the same) by 0.01 eV (0.4%), and more held layers by 0.01 eV (0.6%), where the percentages are of those energies' mean size. In rev-vdW-DF2 3.5% of the bulk crystal's phonon modes are imaginary, down to 125i cm⁻¹, so it may distort, though this slab didn't. By that functional's static energies this ending would take up more N wherever the film is stable, so a lone fragment here binds to a face that would probably be partly covered. Vibrations are taken on a rigid slab, so by the reduced mass the stretch of a bond to one of its N, other than H's, can be a quarter or more too low. The film is taken to be this form of the crystal, though it may grow in another, or be amorphous.", "method": "Plane-wave PAW DFT in our DFT code. rev-vdW-DF2 made the structures and vibrations, from starts that learned potentials proposed, and r²SCAN+rVV10, optB88-vdW and RPBE are single points on those structures. optB88-vdW is close kin to rev-vdW-DF2, so their agreement shows little, and RPBE has no dispersion, so it binds large fragments too weakly. A star marks what is adsorbed. Each fragment is alone in its cell on a clean face, where a film that grows is crowded and rough. Energies are electronic, with no zero-point energy unless they say so. The slab is Mo72N36, with its lowest 72 atoms held, in a cell of 1.08 nm² by 27.5 Å, with a dipole correction. Its k-mesh is 2×2 shifted for structures and 3×3 shifted for energies, which are extrapolated from a Gaussian smearing of 0.2 eV. Each energy had a search for lower electronic states. rev-vdW-DF2's also tested for a magnet, and the other methods have spin only where it found one. Wavenumbers are with the slab held still, so by the reduced mass the stretch of a bond to one of its atoms is too low, by up to about half where that atom is much the lighter. Reactants and products are each at their lowest found, and apart, from runs that aren't among those timed here. Atoms count as bonded within 1.22 times the sum of their covalent radii plus 0.1 Å, and hollows of different stacking aren't told apart.", "search": "The learned potential PET-MAD began 18 scans and 40 guesses with the bonds half made, and refined the lowest, which it also tried at 24 other places. Another learned potential climbed from 32 copies of the lowest tops. DFT tried 2 of the lowest paths, and a lower one may exist. Moves between sites and conformers are taken to be faster than the step. One calculator jumped between all these structures, which is the likely cause of any warning on its trajectory's energy.", "known_errors": ["Against 15 barriers of small molecules on Ru, Rh, Ir and NiAl, derived from measurements (three are those of functionals that match molecular beams, one of them RPBE), the mean absolute error was 0.41 eV (46% of the mean size) in rev-vdW-DF2, 0.50 (55%) in r²SCAN+rVV10, 0.35 (39%) in optB88-vdW and 0.16 (18%) in RPBE. On average rev-vdW-DF2 put the 7 from the gas 0.56 eV (77%) too low, the 5 splittings on the surface 0.29 eV (31%) too low and the 3 recombinations 0.28 eV (22%) too high. In rev-vdW-DF2, 29 differences between them of over 0.2 eV (0.87 on average) were 58% off, and 86% had the right sign. So rev-vdW-DF2 missed our pass mark (0.2 eV and 25%, with differences under 50% off and 85% right in sign). RPBE met it. Trends between faces are barely tested. No measured case had a halogen, a precursor or a large ligand, or was on Mo or a silicide.", "A random 162 steps were searched again on PET-MAD alone, about three times as hard and from another seed. In rev-vdW-DF2 its top was over 0.1 eV lower (about 14% of a typical barrier) in 24, and that much higher in 11. Only 10 of the lower ones were converged saddles that lead to the products, and those were at most 0.5 eV lower.", "As a test of the program alone, VASP made r²SCAN+rVV10 single points on the same structures for 1099 steps of smaller fragments without spin. Its barriers differed from our DFT code's by a mean 0.004 eV (0.6% of their mean size), and by at most 0.03."], "outcome": "The top is a saddle that was converged on DFT's forces, with a negative curvature along its mode. DFT relaxations from its two sides gave the structures before and after it. Those could stop at 0.05 eV/Å, so either may be a shelf and no true minimum.", "top_above_the_reactants_eV": {"rev-vdW-DF2": 0.61, "r²SCAN+rVV10": 0.53, "optB88-vdW": 0.75, "RPBE": 0.68, "range": "0.22 eV, 34% of their mean size (0.22 eV without RPBE)"}, "reaction_energy_eV": {"rev-vdW-DF2": -1.06, "r²SCAN+rVV10": -1.07, "optB88-vdW": -0.98, "RPBE": -0.77, "range": "0.30 eV, 31% of their mean size (0.09 eV without RPBE)", "signs": "agree"}, "rates": {"about": "By transition-state theory, at kT/h over the highest in free energy of the top and the two sides, with no tunnelling, diffusion or count of equivalent paths. Where two fragments meet, a constant is per site, and is to be multiplied by both coverages. The adsorbate's atoms vibrate harmonically on a rigid slab, with imaginary modes and those under 50 cm⁻¹ raised to that, which understates the entropy of what is loosely bound.", "°C": [200, 300, 400], "forward": {"rev-vdW-DF2_zero_point_change_to_the_top_eV": -0.07, "rev-vdW-DF2_prefactor_over_the_top_at_300_°C_per_s": "3.5e+12", "log10_rate_constant_per_s": {"rev-vdW-DF2": [6.8, 7.8, 8.6], "r²SCAN+rVV10": [7.6, 8.5, 9.1], "optB88-vdW": [5.3, 6.6, 7.5], "RPBE": [6.1, 7.2, 8.1], "range": [2.3, 1.9, 1.6], "range_without_RPBE": [2.3, 1.9, 1.6]}}, "backward": {"rev-vdW-DF2_zero_point_change_to_the_top_eV": 0.01, "rev-vdW-DF2_prefactor_over_the_top_at_300_°C_per_s": "4.2e+12", "log10_rate_constant_per_s": {"rev-vdW-DF2": [-5.2, -2.1, 0.1], "r²SCAN+rVV10": [-4.6, -1.6, 0.5], "optB88-vdW": [-5.9, -2.7, -0.4], "RPBE": [-2.9, -0.2, 1.7], "range": [3.0, 2.5, 2.1], "range_without_RPBE": [1.3, 1.1, 0.9]}}}, "in_rev-vdW-DF2": {"apart": {"CHCHC*": "C to 4 Mo; C to 1 Mo", "C2H2*": "C to 2 Mo (×2)", "C*": "C to 5 Mo"}, "along_the_path": {"before": {"eV_against_the_top_on_the_structures_mesh": -0.49, "parting_C1–C2_Å": 1.44, "bonded": "C to 4 Mo and 1 N; C to 2 Mo; C to 4 Mo"}, "top": {"eV_against_the_top_on_the_structures_mesh": 0.0, "parting_C1–C2_Å": 1.83, "bonded": "C to 5 Mo and 1 N; C to 2 Mo; C to 4 Mo"}, "after": {"eV_against_the_top_on_the_structures_mesh": -0.51, "parting_C1–C2_Å": 2.8, "bonded": "C to 5 Mo and 1 N; C to 3 Mo (×2)"}}, "at_the_top": {"bonds_to_the_slab_Å": {"C1–N(s)": [1.37], "C1–Mo(s)": [2.18, 2.21, 2.3, 2.35, 2.43], "C2–Mo(s)": [2.13, 2.31], "C4–Mo(s)": [2.31, 2.32, 2.34, 2.64]}, "own_bonds_Å": {"C1–C2": 1.83, "C2–H3": 1.09, "C2–C4": 1.46, "C4–H5": 1.12}, "bader_charge_e": -1.24, "bader_charges_e": {"C1": -0.36, "C2": -0.38, "H3": 0.08, "C4": -0.61, "H5": 0.02}, "work_function_eV": {"clean": 4.15, "with_it": 4.14}, "d_band_centre_of_the_bonded_atoms_when_clean_eV": -0.31, "largest_move_of_a_slab_atom_Å": 1.48, "wavenumbers_cm-1": "351i 290 303 309 390 421 489 666 767 850 978 1000 1117 2717 3033", "structure_Å": "C1 0.00 0.00 0.35; C2 0.28 -1.53 1.31; H3 0.20 -1.12 2.32; C4 -0.09 -2.91 1.00; H5 -0.47 -3.45 1.91; Mo(s) -0.04 0.17 -2.07; Mo(s) -1.44 1.68 -0.27; Mo(s) 1.54 -1.39 -0.41; N(s) 0.02 1.18 1.06; Mo(s) 1.55 1.68 -0.22; Mo(s) -1.46 -1.51 -0.21; Mo(s) -1.43 -4.30 -0.30; Mo(s) 1.38 -4.24 -0.26"}}, "notes_on_the_results": {"doubts": ["The top moves an atom of the slab by 1.48 Å, so it doesn't simply lie on the face as that was cut."]}, "run_times": ["a search for a fragment's poses with the learned potential PET-MAD (113 atoms): 814 s on 16 vCPUs (AMD EPYC).", "a search for a step's saddles with the learned potential PET-MAD (113 atoms): 517 s on 16 vCPUs (Intel Xeon).", "rev-vdW-DF2 search for a saddle and its ends in our DFT code, with the learned potential PET-MAD choosing the steps (113 atoms): 2,648 s on 16 vCPUs (Intel Xeon).", "rev-vdW-DF2 relaxation of a slab in our DFT code (108 atoms): 56 s on 16 vCPUs (AMD EPYC).", "rev-vdW-DF2 single point on a slab in our DFT code, with a search for lower electronic states, 3 runs (108 to 113 atoms): 31 to 1,487 s each on 16 vCPUs (AMD EPYC, Intel Xeon).", "r²SCAN+rVV10 single point on a slab in our DFT code, with a search for lower electronic states, 2 runs (108 to 113 atoms): 197 to 227 s each on 16 vCPUs (AMD EPYC).", "optB88-vdW single point on a slab in our DFT code, with a search for lower electronic states, 2 runs (108 to 113 atoms): 86 to 95 s each on 16 vCPUs (AMD EPYC, Intel Xeon).", "RPBE single point on a slab in our DFT code, with a search for lower electronic states, 2 runs (108 to 113 atoms): 111 to 122 s each on 16 vCPUs (Intel Xeon).", "searches for saddles and their ends with a learned potential, and not DFT (113 atoms): 33 s on one shared H100.", "rev-vdW-DF2 force constants of an adsorbate by finite differences in our DFT code (113 atoms): 1,992 s on 16 vCPUs (Intel Xeon)."]}